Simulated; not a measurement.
{"formula": "C16H12O5", "space_group": "P-1", "property": "effective masses", "method": {"name": "r²SCAN+rVV10 without spin–orbit coupling or phonons, as the bare bands' conductivity masses, averaged over each edge's carriers at 300 K", "program": "The DFT code and BoltzTraP2 26.3.1"}, "notes": ["A carrier's mass is the harmonic mean over directions.", "The distance to the next band is the least at one k-point, among the states within 0.1 eV of the edge.", "Values are capped at 50 mₑ. A heavier mass is only rough, and the interpolation's noise can make it far too light.", "Coordinates of k are in the reciprocal axes of the conventional cell."], "caution": "The crystal's structure or ground state is in some doubt; see the notes after the results.", "structure": {"cell": {"a": 7.224, "b": 7.967, "c": 11.444, "alpha": 96.71, "beta": 93.18, "gamma": 117.13}, "sites": [["C", "2i", 0.0019, 0.2206, 0.4724], ["C", "2i", 0.1886, 0.1642, 0.2461], ["C", "2i", 0.1973, 0.1639, 0.1248], ["C", "2i", 0.2009, 0.3262, 0.3169], ["C", "2i", 0.223, 0.3216, 0.0745], ["C", "2i", 0.2237, 0.4851, 0.2661], ["C", "2i", 0.2435, 0.3112, 0.9462], ["C", "2i", 0.2358, 0.4871, 0.1436], ["C", "2i", 0.2622, 0.4742, 0.89], ["C", "2i", 0.2548, 0.6488, 0.0868], ["C", "2i", 0.275, 0.4665, 0.7687], ["C", "2i", 0.2722, 0.6371, 0.9577], ["C", "2i", 0.2997, 0.6202, 0.7141], ["C", "2i", 0.2996, 0.7923, 0.9023], ["C", "2i", 0.3128, 0.7835, 0.7815], ["C", "2i", 0.4403, 0.7835, 0.3796], ["H", "2i", 0.0735, 0.9229, 0.5795], ["H", "2i", 0.0955, 0.7089, 0.5374], ["H", "2i", 0.0273, 0.2116, 0.5653], ["H", "2i", 0.1891, 0.0405, 0.0695], ["H", "2i", 0.1899, 0.9234, 0.2435], ["H", "2i", 0.2664, 0.3382, 0.7194], ["H", "2i", 0.3105, 0.6123, 0.6195], ["H", "2i", 0.3105, 0.9201, 0.9531], ["H", "2i", 0.3338, 0.9059, 0.7407], ["H", "2i", 0.4252, 0.9086, 0.4159], ["H", "2i", 0.4679, 0.1841, 0.695], ["H", "2i", 0.5164, 0.7412, 0.4475], ["O", "2i", 0.1765, 0.0199, 0.2998], ["O", "2i", 0.204, 0.334, 0.4363], ["O", "2i", 0.251, 0.1744, 0.8892], ["O", "2i", 0.2314, 0.6348, 0.3402], ["O", "2i", 0.2536, 0.7929, 0.1395]], "relaxed_in": "r²SCAN+rVV10", "starting_structure": "a measured one from the Crystallography Open Database"}, "values": {"electron_mass_mₑ": 3.1, "electron_masses_by_direction_mₑ": {"at 9° from the normal to the ac plane": 1.9, "along a": 2.2, "normal to the ab plane": "over 50"}, "electron_density_of_states_mass_mₑ": 3.3, "effective_density_of_conduction_states_at_300_K_per_cm3": 1.5e+20, "conduction_bottom_at": "zone-boundary point k = (0, 0, 0.5)", "distance_to_the_next_conduction_band_eV": 0.42, "hole_mass_mₑ": 4.0, "hole_masses_by_direction_mₑ": {"at 5° from a": 1.5, "at 20° from [11−1]": 13, "at 16° from [111]": 44}, "hole_density_of_states_mass_mₑ": 5.0, "effective_density_of_valence_states_at_300_K_per_cm3": 2.8e+20, "valence_top_at": "zone-boundary point k = (0, 0, 0.5)", "distance_to_the_next_valence_band_eV": 0.2}, "ground_state": {"method": "r²SCAN+rVV10", "program": "dft", "energy_above_hull_meV_per_atom": 257, "magnetic_order": "none"}, "notes_on_the_results": {"notes": ["Electrons, whose edge lies at the zone-boundary point k = (0, 0, 0.5): 1.94 mₑ at 9° from the normal to the ac plane, 2.20 along a and 110 normal to the ab plane, with a harmonic mean of 3.07. Their density-of-states mass, with all bands and valleys, is 3.33 mₑ. At the edge's own wavevector, the next band lies 0.69 eV higher. Among the states within 0.1 eV of the edge, that vertical distance falls to about 0.42 eV.", "The remaining notes are on the crystal's structure and ground state.", "Its volume ends 8% smaller than in the measured structure from which it began. The calculation leaves out thermal and zero-point expansion.", "In our tests on crystals of molecules, so narrow a gap in r²SCAN+rVV10 was typically 25 to 40% narrower than HSE06's, which may itself be too narrow."], "on_the_method": {"known_error": "We have no test on crystals of molecules or on bands as narrow as its electrons' and holes', whose masses depend strongly on the functional, and whose real carriers often hop as small polarons."}}, "run_times": {"this_property": ["r²SCAN+rVV10 single point with band energies, 5 runs (66 atoms, 18 k-points): from 15 s (bands at 20 k-points) to 70 s (bands at 320 k-points) on 16 vCPUs (Intel Xeon), summing to 3.6 min.", "BoltzTraP2, band interpolation and Boltzmann transport (66 atoms, 6 bands, 348 irreducible k-points): 5 s on 4 vCPUs (Intel Xeon).", "Together these used 58 vCPU-minutes."]}}